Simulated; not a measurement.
{"film": "amorphous Y₂Si₂O₇", "guest": "Sb", "method": "Plane-wave PAW DFT in our DFT code, at Γ, in fixed periodic cells with one added atom of the guest. Many starts were proposed by a learned potential, and r²SCAN found every structure here, with a cutoff of 330 eV, coarse grids and a held total spin. Energies are single points at those structures, with a free spin and the program's search for lower electronic states, in r²SCAN, r²SCAN+rVV10 and PBEsol at 570 eV, and in HSE06 and DD-PBE0 at 510 eV. (The cutoffs are smooth, and the program's warnings quote their upper ends, 10% higher.) Another method may prefer another site, spin or path than r²SCAN's. DD-PBE0 is PBE0 with 1/ε∞ of exact exchange, here 0.32. A full shell with a wide gap was tested for a magnetic state only in r²SCAN. There is no spin–orbit coupling, and no thermal or zero-point term. A cell's highest filled and lowest empty Kohn–Sham levels are given where they lie at the guest, shifted for its images, which can put them outside the gap.", "cells": "The film is modelled by 5 periodic cells, with no surface, which were chosen from 8 for a low energy and a wide gap. They were quenched from the melt, with springs to keep hot anions from pairing: 5 by the learned potential NEP89, under 1 GPa, at a median of about 9 K/ps. The learned potential PET-MAD-S 1.6 then annealed each briefly and kept whichever of 210 or more local disturbances lowered it, and r²SCAN+rVV10 relaxed it to zero stress. This record uses 2 of them.", "check_against_measurements": "We found no measured energy of solution or charge level to check these against. Ten ions' bonds in silica, two silicate glasses and As₂Se₃ were a mean of 3.7% from those in X-ray absorption, and mostly too long, which missed our mark of 3%. The measured ions have compensating charges nearby, which these lack, and six are in a glass of another composition.", "known_errors": "Cells scatter by a median 0.14 eV, and in 10 trials another seed's first search moved the stablest energy by a mean of 0.15 eV (each about 6% of a typical one), and at worst by 0.65 eV. In cells four times as large, 9 energies at charge +1 moved by a mean of 0.02 eV (about 1%), 16 at +2 by 0.10 eV (2%), and 10 at higher charges by 0.25 eV (5%), and at worst by 0.53 eV. About a tenth of charged sites have a potential that is centred away from the guest, and can be further off. VASP's r²SCAN, at the same structures, differed from 21 energies of solution by a mean of 0.04 eV (1.5%). A search twice as hard found a site over 0.1 eV lower for 16 of 81 charges, and ended that much higher for 3. Real films have rarer and deeper sites, and other defects, than a few small cells do, and their density may differ.", "film_alone": {"atoms_in_a_cell": {"O": 70, "Si": 20, "Y": 20}, "density_g_per_cm3": 4.04, "r²SCAN_permittivity_at_Γ_as_a_median_of_three_cells": {"static": 10.99, "optical": 3.09}, "gap_at_Γ_eV": {"r²SCAN": 4.9, "r²SCAN+rVV10": 4.79, "PBEsol": 4.26, "HSE06": 6.02, "DD-PBE0": 7.46}}, "definitions": "An energy of solution is that of moving one atom from its own crystal (rhombohedral Sb, relaxed in each semilocal method on a dense mesh), or from the vacuum, to the lowest site found in a cell. Any electrons go to or from the middle of that method's gap. A real contact sets another Fermi level, and each eV higher adds the charge × 1 eV, so a negative energy needn't mean that the metal dissolves. A charge is the whole cell's, and needn't be the guest's oxidation state. Its images are corrected by Kumagai and Oba's scheme. Charges from −1 to +5 were tried. A learned potential relaxed over 100 starts in a cell, in its voids and its bonds, and at each charge r²SCAN relaxed the lowest few and some others. In cell 1 r²SCAN also started from low sites found there for Fe and Pd. In cell 2 r²SCAN also started from low sites found there for In, Y and Ru. The guest replaces no atom, so a slow reaction with the film could end lower. A charge has values only if r²SCAN leaves no loose electron, hole or spin in the film in at least half of the cells, though the film's own bonds may take up or give a pair of electrons. A level under 0 or over the gap lies in a band. Two of the film's atoms count as bonded up to 0.33 Å over their covalent radii's sum, unless both are Si, Ge, B or P and they share two or more N, O or C neighbours. A bond is listed as broken or made only if their distance also changes by over 0.5 Å, and a metal's contacts with metals, Si or Ge aren't listed.", "stablest_charge_at_mid-gap": {"r²SCAN": "+3", "r²SCAN+rVV10": "+3", "PBEsol": "+3", "HSE06": "+3", "DD-PBE0": "+3"}, "its_mean_energy_of_solution_eV": {"from_its_crystal": {"r²SCAN": 1.59, "r²SCAN+rVV10": 1.2, "PBEsol": 1.26}, "from_the_free_atom": {"r²SCAN": -0.95, "r²SCAN+rVV10": -1.59, "PBEsol": -1.84, "HSE06": -1.48, "DD-PBE0": -1.78}}, "references'_moments_μB": {"the_free_atom": 3.0}, "mean_charge_levels_over_the_valence_edge_eV": {"r²SCAN": {"+5/+4": 0.82, "+4/+3": 0.9, "+3/+1": 2.54, "+1/0": 3.02, "0/−1": 3.19}, "r²SCAN+rVV10": {"+5/+4": 0.8, "+4/+3": 0.89, "+3/+1": 2.54, "+1/0": 2.99, "0/−1": 3.19}, "PBEsol": {"+5/+4": 0.47, "+4/+3": 0.53, "+3/+1": 2.31, "+1/0": 2.81, "0/−1": 2.84}, "HSE06": {"+5/+3": 1.71, "+3/+1": 3.32, "+1/0": 3.93, "0/−1": 4.03}, "DD-PBE0": {"+5/+3": 2.58, "+3/+1": 4.11, "+1/0": 4.74, "0/−1": 4.92}}, "methods_agree_on": {"the_stablest_charge": true, "the_sign_from_its_crystal": true, "the_sign_from_the_free_atom": true}, "by_charge": {"−1": {"mean_from_its_crystal_eV": {"r²SCAN": 3.09, "r²SCAN+rVV10": 2.87, "PBEsol": 3.0}, "mean_from_the_free_atom_eV": {"r²SCAN+rVV10": 0.08, "PBEsol": -0.1, "HSE06": 1.09, "DD-PBE0": 1.18}, "r²SCAN_lowest_sites": {"cell 1": {"from_its_crystal_eV": 3.0, "charge_correction_in_that_eV": 0.19, "film's_bonds_changed": {"broken": {"Y–O": 27, "Si–O": 1}, "made": {"Y–O": 27, "Si–O": 1}}, "neighbours_Å": "O 2.33, Y 3.20, Y 3.21, Y 3.37", "guest's_Bader_charge_e": -0.47, "cell's_moment_μB": 0, "highest_filled_level": {"over_the_film's_valence_edge_eV": 3.3, "share_on_the_guest": 0.57}, "lowest_empty_level": {"over_the_film's_valence_edge_eV": 5.15, "share_on_the_guest": 0.44}, "atoms_within_3.6_Å_of_the_guest_xyz": "O 1.52 -0.57 1.66; O -2.12 0.33 -2.03; O 2.25 -1.95 -1.00; Y 0.08 -2.88 -1.39; Y -1.61 -2.37 1.45; Si 0.73 -0.52 3.09; O -2.34 -2.07 -0.82; O -0.89 2.96 -1.26; O -0.25 3.03 1.46; Y 0.80 2.19 -2.44; O 0.17 -3.38 0.69; O 0.20 1.00 3.35; Si -3.12 -0.82 -1.44; Si -0.06 3.56 -0.05; Si 2.56 -1.02 -2.27; O 2.71 0.62 -2.24; O 1.52 3.24 -0.38"}, "cell 2": {"charge_correction_in_that_eV": 0.18, "film's_bonds_changed": {"broken": {"Y–O": 31, "Si–O": 2}, "made": {"Y–O": 33, "Si–O": 1}}, "neighbours_Å": "O 2.31, Si 2.53, Y 3.21, Y 3.25", "guest's_Bader_charge_e": 0.07, "cell's_moment_μB": 0, "highest_filled_level": {"over_the_film's_valence_edge_eV": 2.33, "share_on_the_guest": 0.53}, "lowest_empty_level": {"over_the_film's_valence_edge_eV": 4.71, "share_on_the_guest": 0.36}, "atoms_within_3.6_Å_of_the_guest_xyz": "O 0.43 -2.26 0.20; Si 1.15 -0.02 2.25; O -0.09 2.73 0.42; O -1.12 2.01 -1.91; O 0.05 0.01 -3.04; O -0.14 -0.73 2.99; O -1.47 -2.21 -1.60; O 2.52 -0.88 1.75; Y 3.12 -0.51 -0.60; Y -2.45 -0.07 2.12; Si -0.43 -3.16 -0.84; O 2.78 1.61 -0.89; Si -1.13 3.16 -0.79"}}}, "0": {"mean_from_its_crystal_eV": {"r²SCAN": 2.35, "r²SCAN+rVV10": 2.08, "PBEsol": 2.29}, "mean_from_the_free_atom_eV": {"r²SCAN": -0.19, "r²SCAN+rVV10": -0.71, "PBEsol": -0.81, "HSE06": 0.07, "DD-PBE0": -0.01}, "r²SCAN_lowest_sites": {"cell 1": {"from_its_crystal_eV": 2.16, "film's_bonds_changed": {"broken": {"Y–O": 27, "Si–O": 1}, "made": {"Y–O": 24, "Si–O": 1}}, "neighbours_Å": "O 2.19, Y 3.27, Y 3.40, Y 3.48", "guest's_Bader_charge_e": 0.1, "cell's_moment_μB": 1.0, "guest's_Hirshfeld_moment_μB": 0.62, "highest_filled_level": {"over_the_film's_valence_edge_eV": 2.17, "share_on_the_guest": 0.57}, "lowest_empty_level": {"over_the_film's_valence_edge_eV": 3.57, "share_on_the_guest": 0.55}, "atoms_within_3.6_Å_of_the_guest_xyz": "O 1.44 -0.55 1.56; O 2.05 -1.90 -1.12; O -2.15 0.28 -2.15; Si 0.67 -0.57 3.03; O -0.29 2.86 1.31; O -2.32 -2.09 -0.92; O -0.93 2.82 -1.35; Y -1.68 -2.45 1.37; Y -0.04 -3.03 -1.55; O 0.14 0.95 3.27; O 0.10 -3.39 0.56; Y 0.77 2.18 -2.60; Si -0.10 3.48 -0.17; Si 2.41 -0.97 -2.39; O 1.47 3.18 -0.52; O 2.67 0.66 -2.29"}, "cell 2": {"from_its_crystal_eV": 2.54, "film's_bonds_changed": {"broken": {"Y–O": 3}, "made": {"Y–O": 5}}, "neighbours_Å": "O 2.19, Y 3.34, Y 3.52", "guest's_Bader_charge_e": 0.12, "cell's_moment_μB": 1.0, "guest's_Hirshfeld_moment_μB": 0.65, "highest_filled_level": {"over_the_film's_valence_edge_eV": 1.69, "share_on_the_guest": 0.58}, "lowest_empty_level": {"over_the_film's_valence_edge_eV": 3.16, "share_on_the_guest": 0.59}, "atoms_within_3.6_Å_of_the_guest_xyz": "O 0.92 -1.61 -1.17; O 0.42 2.55 1.18; Si 0.21 -1.60 -2.62; O -2.06 1.57 1.79; O 0.28 -0.16 -3.25; O -2.22 -1.03 2.18; Y -0.22 -1.65 2.90; Y 2.57 2.01 0.85; O 0.44 2.87 -1.72; O 0.04 0.67 3.34; O -0.32 -3.21 1.17; Si -0.98 2.76 1.90; O -1.26 -2.20 -2.43; Y -0.91 1.54 -3.04; Y 1.82 -3.02 0.26"}}}, "+1": {"mean_from_its_crystal_eV": {"r²SCAN": 1.77, "r²SCAN+rVV10": 1.48, "PBEsol": 1.61}, "mean_from_the_free_atom_eV": {"r²SCAN": -0.77, "r²SCAN+rVV10": -1.31, "PBEsol": -1.49, "HSE06": -0.86, "DD-PBE0": -1.01}, "r²SCAN_lowest_sites": {"cell 1": {"from_its_crystal_eV": 1.52, "charge_correction_in_that_eV": 0.09, "film's_bonds_changed": {"broken": {"Y–O": 27, "Si–O": 1}, "made": {"Y–O": 23, "Si–O": 1}}, "neighbours_Å": "O 2.10, O 2.11, Y 3.35", "guest's_Bader_charge_e": 0.71, "cell's_moment_μB": 0, "highest_filled_level": {"over_the_film's_valence_edge_eV": 1.68, "share_on_the_guest": 0.56}, "lowest_empty_level": {"over_the_film's_valence_edge_eV": 4.01, "share_on_the_guest": 0.43}, "atoms_within_3.6_Å_of_the_guest_xyz": "O 1.20 -1.04 1.38; O 0.81 -1.29 -1.46; O -0.10 0.78 2.73; Si 0.37 -0.79 2.79; O -0.81 2.83 0.75; Si 1.48 -0.70 -2.82; Y -2.10 -2.41 0.99; O -0.39 -3.36 0.05; Y 3.28 -0.32 0.84; Y 1.19 2.72 1.83; O -0.80 -1.90 2.85; O -2.64 -1.93 -1.32; O 2.09 0.82 -2.75; O 0.96 3.28 -1.07"}, "cell 2": {"from_its_crystal_eV": 2.02, "charge_correction_in_that_eV": 0.02, "film's_bonds_changed": {"broken": {"Y–O": 31, "Si–O": 1}, "made": {"Y–O": 33, "Si–O": 2}}, "neighbours_Å": "O 2.10, O 2.19, Y 3.42", "guest's_Bader_charge_e": 0.78, "cell's_moment_μB": 0, "highest_filled_level": {"over_the_film's_valence_edge_eV": 1.72, "share_on_the_guest": 0.55}, "lowest_empty_level": {"over_the_film's_valence_edge_eV": 4.16, "share_on_the_guest": 0.44}, "atoms_within_3.6_Å_of_the_guest_xyz": "O 0.35 -2.06 0.16; O 1.66 -0.23 1.41; O -1.52 -1.65 -1.49; O -0.98 2.34 -1.64; O -0.04 0.42 -3.01; Si -0.59 -2.84 -0.92; Y 3.06 0.07 -0.64; Si 1.27 0.13 2.97; O -0.02 3.18 0.67; O -0.31 0.07 3.24; Y -2.47 0.57 2.30; O 2.67 2.14 -0.99"}}}, "+2": {"mean_from_its_crystal_eV": {"r²SCAN": 1.8, "r²SCAN+rVV10": 1.45, "PBEsol": 1.56}, "mean_from_the_free_atom_eV": {"r²SCAN": -0.75, "r²SCAN+rVV10": -1.34, "PBEsol": -1.54, "HSE06": -1.0, "DD-PBE0": -1.2}, "r²SCAN_lowest_sites": {"cell 1": {"from_its_crystal_eV": 1.47, "charge_correction_in_that_eV": 0.45, "film's_bonds_changed": {"broken": {"Y–O": 8, "Si–O": 1}, "made": {"Y–O": 5, "Si–O": 1}}, "neighbours_Å": "O 2.01, O 2.16, O 2.33, O 2.61", "guest's_Bader_charge_e": 1.31, "cell's_moment_μB": 1.0, "guest's_Hirshfeld_moment_μB": 0.53, "highest_filled_level": {"over_the_film's_valence_edge_eV": 2.18, "share_on_the_guest": 0.47}, "lowest_empty_level": {"over_the_film's_valence_edge_eV": 3.45, "share_on_the_guest": 0.45}, "atoms_within_3.6_Å_of_the_guest_xyz": "O 1.92 0.55 -0.20; O -0.14 -0.83 1.99; O 0.12 0.78 -2.19; O 1.69 -1.92 -0.50; O 0.27 2.92 0.32; Y -1.15 -2.79 1.01; O -2.38 2.04 0.64; Y -2.16 0.68 2.38; Si -1.30 3.05 -0.02; Si 0.96 -2.89 -1.57; Y 2.50 -0.35 -2.34; O -2.91 -1.24 1.38; Si -0.71 2.03 -2.79; O -0.50 -3.38 -1.09"}, "cell 2": {"from_its_crystal_eV": 2.12, "charge_correction_in_that_eV": 0.66, "film's_bonds_changed": {"broken": {"Y–O": 20, "Si–O": 1}, "made": {"Y–O": 16, "Si–O": 2}}, "neighbours_Å": "O 2.18, O 2.21, O 2.26, O 2.38", "guest's_Bader_charge_e": 1.48, "cell's_moment_μB": 1.0, "guest's_Hirshfeld_moment_μB": 0.51, "highest_filled_level": {"over_the_film's_valence_edge_eV": 1.55, "share_on_the_guest": 0.45}, "lowest_empty_level": {"over_the_film's_valence_edge_eV": 3.01, "share_on_the_guest": 0.43}}}}, "+3": {"mean_from_its_crystal_eV": {"r²SCAN": 1.59, "r²SCAN+rVV10": 1.2, "PBEsol": 1.26}, "mean_from_the_free_atom_eV": {"r²SCAN": -0.95, "r²SCAN+rVV10": -1.59, "PBEsol": -1.84, "HSE06": -1.48, "DD-PBE0": -1.78}, "r²SCAN_lowest_sites": {"cell 1": {"from_its_crystal_eV": 1.05, "charge_correction_in_that_eV": 1.16, "film's_bonds_changed": {"broken": {"Y–O": 10, "Si–O": 1}, "made": {"Y–O": 5, "Si–O": 1}}, "neighbours_Å": "O 1.98, O 2.12, O 2.24, O 2.29, O 2.31", "guest's_Bader_charge_e": 1.93, "cell's_moment_μB": 0, "highest_filled_level": {"over_the_film's_valence_edge_eV": -0.01, "share_on_the_guest": 0.29}, "atoms_within_3.6_Å_of_the_guest_xyz": "O 1.91 0.46 -0.24; O -0.30 -0.69 1.99; O 1.16 -1.92 -0.15; O 0.06 2.26 0.30; O 0.04 0.75 -2.18; O -2.54 1.77 0.62; Si -1.46 2.82 0.04; Si 0.75 -2.91 -1.39; Y -1.30 -2.88 1.09; Y 2.46 -0.37 -2.38; O 0.82 -1.98 -2.72; Y -2.34 0.58 2.50; Si -0.82 1.99 -2.76; Y 2.27 2.68 -0.51; Y 3.23 -1.23 0.81"}, "cell 2": {"from_its_crystal_eV": 2.12, "charge_correction_in_that_eV": 1.42, "film's_bonds_changed": {"broken": {"Y–O": 20, "Si–O": 1}, "made": {"Y–O": 17, "Si–O": 2}}, "neighbours_Å": "O 2.16, O 2.19, O 2.23, O 2.24, O 2.54", "guest's_Bader_charge_e": 2.06, "cell's_moment_μB": 0, "highest_filled_level": {"over_the_film's_valence_edge_eV": -0.71, "share_on_the_guest": 0.25}, "lowest_empty_level": {"over_the_film's_valence_edge_eV": 3.32, "share_on_the_guest": 0.34}, "atoms_within_3.6_Å_of_the_guest_xyz": "O 2.05 -0.40 -0.56; O -1.33 -1.70 0.39; O 0.59 -0.43 2.10; O -0.54 -0.73 -2.05; O 1.33 1.93 -0.97; O -1.11 2.13 -1.14; O -1.42 1.71 1.84; Si 2.52 0.91 -1.42; O 1.56 -2.54 0.93; O -3.23 0.11 -0.27; Si -2.93 -1.41 0.20; Si 1.38 -1.83 2.40; Y 0.45 1.65 2.93; Y -2.34 0.74 -2.42; Si 0.29 2.87 -1.90; Si -0.09 -2.06 -2.92"}}}, "+4": {"mean_from_its_crystal_eV": {"r²SCAN": 3.14, "r²SCAN+rVV10": 2.71, "PBEsol": 2.86}, "mean_from_the_free_atom_eV": {"r²SCAN": 0.6, "r²SCAN+rVV10": -0.08, "PBEsol": -0.24, "HSE06": -0.16, "DD-PBE0": -0.58}, "r²SCAN_lowest_sites": {"cell 1": {"from_its_crystal_eV": 3.12, "charge_correction_in_that_eV": 2.11, "film's_bonds_changed": {"broken": {"Y–O": 9, "Si–O": 1}, "made": {"Y–O": 5, "Si–O": 1}}, "neighbours_Å": "O 1.93, O 2.02, O 2.11, O 2.14, O 2.15", "guest's_Bader_charge_e": 2.37, "cell's_moment_μB": 1.0, "guest's_Hirshfeld_moment_μB": 0.36, "highest_filled_level": {"over_the_film's_valence_edge_eV": -0.32, "share_on_the_guest": 0.33}, "lowest_empty_level": {"over_the_film's_valence_edge_eV": 0.9, "share_on_the_guest": 0.34}, "atoms_within_3.6_Å_of_the_guest_xyz": "O 1.87 0.43 -0.26; O -0.42 -0.76 1.82; O -0.08 2.09 0.29; O -0.22 0.60 -2.05; O 1.01 -1.87 -0.33; Si -1.60 2.70 0.08; O -2.66 1.61 0.59; Si 0.57 -2.98 -1.48; Y 2.36 -0.53 -2.38; Si -1.02 1.89 -2.69; Y 2.21 2.65 -0.55; Y -1.48 -3.02 1.05; O 2.62 0.25 2.34; Y 3.17 -1.34 0.81; O 0.66 -2.10 -2.84"}, "cell 2": {"from_its_crystal_eV": 3.16, "charge_correction_in_that_eV": 1.38, "film's_bonds_changed": {"broken": {"Y–O": 27, "Si–O": 1}, "made": {"Y–O": 22, "Si–O": 2}}, "neighbours_Å": "O 2.02, O 2.11, O 2.11, O 2.13, O 2.22, O 2.53", "guest's_Bader_charge_e": 2.48, "cell's_moment_μB": 1.0, "guest's_Hirshfeld_moment_μB": 0.3, "highest_filled_level": {"over_the_film's_valence_edge_eV": 0.33, "share_on_the_guest": 0.29}, "lowest_empty_level": {"over_the_film's_valence_edge_eV": 1.08, "share_on_the_guest": 0.3}, "atoms_within_3.6_Å_of_the_guest_xyz": "O 0.06 1.92 -0.60; O 0.78 -1.24 1.52; O -1.77 0.41 1.09; O 1.62 -0.29 -1.35; O -1.21 -1.38 -1.24; O 0.28 1.62 1.92; Si 0.38 2.81 0.74; O 2.94 0.35 0.82; Si -1.31 0.94 2.63; Si 3.11 0.25 -0.77; O -2.01 1.31 -2.24; Si 0.90 -0.97 3.16; Si -2.52 -2.35 -0.91"}}}, "+5": {"mean_from_its_crystal_eV": {"r²SCAN": 4.76, "r²SCAN+rVV10": 4.3, "PBEsol": 4.52}, "mean_from_the_free_atom_eV": {"r²SCAN": 2.22, "r²SCAN+rVV10": 1.51, "PBEsol": 1.42, "HSE06": 1.11, "DD-PBE0": 0.51}, "r²SCAN_lowest_sites": {"cell 1": {"from_its_crystal_eV": 5.09, "charge_correction_in_that_eV": 3.34, "film's_bonds_changed": {"broken": {"Y–O": 11, "Si–O": 1}, "made": {"Y–O": 5, "Si–O": 1}}, "neighbours_Å": "O 1.88, O 1.89, O 1.97, O 2.00, O 2.04", "guest's_Bader_charge_e": 2.98, "cell's_moment_μB": 0, "lowest_empty_level": {"over_the_film's_valence_edge_eV": 1.57, "share_on_the_guest": 0.3}, "atoms_within_3.6_Å_of_the_guest_xyz": "O 1.80 0.40 -0.38; O -0.82 -0.76 1.52; O -0.67 0.39 -1.81; O -0.24 1.96 0.31; O 0.76 -1.87 -0.30; Si -1.78 2.58 0.14; O -2.83 1.46 0.60; O 2.36 0.16 2.25; Si -1.27 1.76 -2.59; Si 0.40 -3.03 -1.45; Y 2.34 -0.65 -2.43; Y 2.14 2.64 -0.60; Y 3.05 -1.50 0.83; O 0.56 -2.15 -2.80"}, "cell 2": {"from_its_crystal_eV": 4.43, "charge_correction_in_that_eV": 2.41, "film's_bonds_changed": {"broken": {"Y–O": 26, "Si–O": 1}, "made": {"Y–O": 20, "Si–O": 2}}, "neighbours_Å": "O 1.93, O 1.96, O 1.99, O 1.99, O 2.02, O 2.37", "guest's_Bader_charge_e": 3.07, "cell's_moment_μB": 0, "lowest_empty_level": {"over_the_film's_valence_edge_eV": 1.66, "share_on_the_guest": 0.3}, "atoms_within_3.6_Å_of_the_guest_xyz": "O 0.04 1.81 -0.68; O 0.72 -1.19 1.38; O 1.56 -0.34 -1.19; O -1.69 0.35 1.00; O -1.08 -1.27 -1.14; O 0.32 1.53 1.78; Si 0.42 2.77 0.62; Si -1.29 0.92 2.56; O 3.05 0.32 0.82; Si 3.12 0.26 -0.77; O -2.01 1.29 -2.31; Si 0.90 -0.98 3.05; Si -2.45 -2.27 -0.91; O -0.30 0.01 3.56"}}}}, "doubts": ["Some of these results are doubtful; see the notes after them."], "notes_on_the_results": {"doubts": ["At charge −1 in cell 1, the film ends 0.21 eV lower in r²SCAN once the guest is taken out again, and that gain isn't counted.", "At charge −1 in cell 2, the film ends 1.04 eV lower in r²SCAN once the guest is taken out again, and that gain isn't counted.", "At charge 0 in cell 1, the film ends 0.21 eV lower in r²SCAN once the guest is taken out again, and that gain isn't counted.", "At charge 0 in cell 2, a site that was lower only by the film's own settling was passed over.", "At charge +1 in cell 1, the film ends 0.21 eV lower in r²SCAN once the guest is taken out again, and that gain isn't counted.", "At charge +1 in cell 2, the film ends 1.04 eV lower in r²SCAN once the guest is taken out again, and that gain isn't counted.", "At charge +2 in cell 2, a site that was lower only by the film's own settling was passed over.", "At charge +2 in cell 2, the film ends 0.08 eV lower in r²SCAN once the guest is taken out again, and that gain isn't counted.", "At charge +3 in cell 2, the film ends 0.08 eV lower in r²SCAN once the guest is taken out again, and that gain isn't counted.", "At charge +4 in cell 2, the program questions the state or energy in r²SCAN, r²SCAN+rVV10, PBEsol, HSE06 and DD-PBE0 (unconfirmed_state)."]}, "run_times": ["the guest's starting places, by geometry alone, 2 runs: 9 s each on 4 vCPUs (AMD EPYC 9755).", "relaxations with a learned potential, and not DFT, 28 runs (111 atoms): 6 to 41 s each on one shared H100.", "relaxations at each charge, in r²SCAN at the searches' cutoff, in our DFT code, 2 runs (111 atoms): 214 to 225 s each on one H100.", "relaxations at each charge, in r²SCAN at the searches' cutoff, in our DFT code, 16 runs (111 atoms): 277 to 2,582 s each on 4 vCPUs (AMD EPYC 9755).", "relaxations of the film with the guest taken out, in r²SCAN at the searches' cutoff, in our DFT code, 16 runs (110 atoms): 86 to 1,127 s each on 4 vCPUs (AMD EPYC 9755).", "single points in r²SCAN, with the search for lower states, in our DFT code, 18 runs (110 atoms): 91 to 673 s each on 8 vCPUs (AMD EPYC 9755).", "single points in r²SCAN, then r²SCAN+rVV10, then PBEsol, with the search for lower states, in our DFT code, 16 runs (110 to 111 atoms): 128 to 737 s each on 8 vCPUs (AMD EPYC 9755, Intel Xeon).", "single points in HSE06, then DD-PBE0, with the search for lower states, in our DFT code, 2 runs (110 atoms): 15 to 20 s each on one H200.", "single points in HSE06, then DD-PBE0, with the search for lower states, in our DFT code, 14 runs (111 atoms): 16 to 53 s each on one H100.", "the free atom in r²SCAN, in our DFT code (1 atoms): 38 s on 8 vCPUs (AMD EPYC).", "the free atom in r²SCAN+rVV10, in our DFT code (1 atoms): 64 s on 8 vCPUs (AMD EPYC).", "the free atom in PBEsol, in our DFT code (1 atoms): 25 s on 8 vCPUs (AMD EPYC).", "the free atom in HSE06, in our DFT code (1 atoms): 30 s on 8 vCPUs (AMD EPYC).", "the free atom in DD-PBE0, in our DFT code (1 atoms): 34 s on 8 vCPUs (AMD EPYC 9755).", "the guest's own crystal, relaxed in r²SCAN, in our DFT code (2 atoms): 23 s on 8 vCPUs (AMD EPYC).", "the guest's own crystal, relaxed in r²SCAN+rVV10, in our DFT code (2 atoms): 21 s on 8 vCPUs (AMD EPYC).", "the guest's own crystal, relaxed in PBEsol, in our DFT code (2 atoms): 15 s on 8 vCPUs (AMD EPYC)."]}